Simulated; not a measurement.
{"formula": "Y3Ir2Ge4", "space_group": "C2/m", "property": "electric field gradients and quadrupole couplings", "method": {"name": "r²SCAN", "program": "dft", "known_error": "These runs use's own PAW data, which differ from the ground state's."}, "notes": ["The gradients are for atoms at rest. Vzz is the tensor's principal value of largest size. A coupling is the size of eQVzz/h, for the isotope's tabulated quadrupole moment Q (Stone, IAEA, INDC(NDS)-0833, 2021). A site's number counts its element's sites in the structure's order.", "Spin–orbit coupling is left out, which can move the gradients at and beside Ir. In our tests it moved some heavy elements' by next to nothing, and Bi's in Bi₂Se₃ by over half."], "caution": "Some of these results are doubtful; see the notes after them.", "structure": {"cell": {"a": 10.545, "b": 4.42, "c": 8.143, "beta": 108.72}, "sites": [["Y", "2a", 0, 0, 0], ["Y", "4i", 0.3204, 0, 0.3545], ["Ir", "4i", 0.4295, 0, 0.7471], ["Ge", "4i", 0.0468, 0, 0.3803], ["Ge", "4i", 0.3116, 0, 0.9726]], "relaxed_in": "r²SCAN", "starting_structure": "a calculated one from the Alexandria database"}, "values": {"sites": {"Y1": {"Vzz_1e21_V_per_m2": 14.2, "asymmetry": 0.33}, "Y2": {"Vzz_1e21_V_per_m2": -5.05, "asymmetry": 0.89}, "Ir": {"Vzz_1e21_V_per_m2": 22.3, "asymmetry": 0.46, "Vzz_axis": "at 84° to its shortest bond (to Ge)", "isotope": "191Ir", "quadrupole_coupling_size_MHz": 440, "highest_NQR_line_MHz": 228}, "Ge1": {"Vzz_1e21_V_per_m2": -7.01, "asymmetry": 0.84, "isotope": "73Ge", "quadrupole_coupling_size_MHz": 33.2, "highest_NQR_line_MHz": 5.21}, "Ge2": {"Vzz_1e21_V_per_m2": -10.3, "asymmetry": 0.35, "isotope": "73Ge", "quadrupole_coupling_size_MHz": 48.9, "highest_NQR_line_MHz": 8.06}}}, "ground_state": {"method": "r²SCAN", "program": "dft", "energy_above_hull_meV_per_atom": 78, "magnetic_order": "none"}, "notes_on_the_results": {"notes": ["By Löwdin's projections in the DFT code, Ir's d orbitals hold 8.11 electrons, and dxy + dx²−y² − (dxz + dyz)/2 − dz² is −0.04, with z along the axis of Vzz. These counts move charge from anions to cations, so they compare only between sites with like neighbours, and to about 0.03 electron. A positive imbalance makes Vzz more positive, but uneven p orbitals, which aren't counted, often outweigh it.", "The gradient at Ir is less sure than the known error says.", "At Y1, Y2, Ge1 and Ge2, a coarser mesh of k-points may change the gradient by up to a quarter, or by 0.04 × 10²¹ V/m² where it is small.", "Where the asymmetry is near 1, Vzz's sign and axis say little."]}, "run_times": {"this_property": ["r²SCAN single point with electric field gradients (9 atoms, 2,304 k-points): 54 s on 16 vCPUs (Intel Xeon).", "r²SCAN single point with electric field gradients on a coarser k-mesh as a check (9 atoms, 1,152 k-points): 2.5 min on 4 vCPUs (Intel Xeon).", "r²SCAN single point (9 atoms, 480 k-points): 21 s on 16 vCPUs (Intel Xeon).", "Together these used 30 vCPU-minutes."]}}